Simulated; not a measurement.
{"what": "One He atom of 15 eV hits bare W(100), along the normal, as an ion from a plasma would", "aimed_at": "point 30 of an evenly scattered sequence", "series": "Other records change one of the energy, the projectile, the angle, the aim and the surface.", "method": "Born–Oppenheimer dynamics on r²SCAN forces from plane-wave PAW DFT in VASP, at a cutoff of 400 eV, with the PAW files W_sv_GW and He_GW, one k-point off Γ, Gaussian smearing of 0.2 eV and no dipole correction. Our script moved the atoms by velocity Verlet, with a varying time step. The slab was relaxed in r²SCAN, to forces of 0.04 eV/Å, and starts at rest, with no thermal or zero-point motion. The He arrives as a neutral atom with 15 eV far from the surface, and stands for an ion that has been neutralised on its way in. The atoms at the slab's back are on weak springs, with friction and a mass of at least 16 daltons, so that they take up the shock as a deep solid would. Atoms over 3.6 Å to the side of the first contact have a weaker friction, which takes up what would have spread sideways, unless the projectile has touched them or they're off their sites. Spin-polarised states are tried as atoms come loose, but only for H and for those with two or more unpaired electrons when free, and not always for fast ones, which can be taken out from 1 Å beyond a bond's length. If a trial's state is lower, and the atom or group that gains the moment is loose, that gets the difference back as motion, having been pulled back by too high a state. Otherwise the difference is lost. Whatever comes clear of the slab is taken out of the cell, and its energy is corrected for the rest of its way by calculating it and the slab apart. The run ends 60 fs after the last atom had 1 eV or was on its way out, or at a limit of time or steps. It goes on for up to 510 fs after the hardest collision while a halogen, or a projectile heavier than He, is driven in and most of the energy is potential, since it may then rebound. If a bond has changed, an atom other than H is over 2 Å from its place, or the slab has gained or lost an atom, it's then relaxed with its back held, which is a sudden quench.", "surface": "The slab was cut from the bulk crystal, with 7 atomic layers. The lowest 2 are held at the bulk's places. The cell is narrower than the usual one, in which the electrons converged too slowly. That should matter little, since He of this energy hardly moves W. For this impact it was thickened by 1.6 Å of its crystal. The cell is W₆₄, over 80 Å², and 11.1 Å thick. Here only 8 atoms count as its back, and the rest are free. In r²SCAN its top layer relaxed into the c(2×2) zigzag, with its atoms 0.28 Å to either side of their ideal places.", "known_errors": "This is one trajectory, and no yield or mean. The first collision changes smoothly with the aim and the energy, but what leaves and what damage stays can change wholly with a shift of a few tenths of an Å, as a real surface's vibrations would bring. The surface is undamaged, where one under a plasma is soon disordered. The electrons stay in their ground state, so an ion's neutralisation energy and any heating of the electrons are left out. Along the part of its path that lies no more than 1 Å outside the slab, Lindhard and Scharff's formula puts the projectile's loss to them at 2.2 eV (14% of its energy), which is only a rough guide for so slow an atom. The usual cells' sizes and frictions were tested with the learned potential NEP89 and a ZBL repulsion, on 780 impacts of Ar at 25 to 75 eV on 13 surfaces, against cells of about 800 to 1,500 atoms, which for the amorphous ones were wider but no deeper. The projectile's fate was the same in 97%, and the energy that it kept differed by a mean 0.4% of the impact's. Where either cell lost an atom off its top, both lost as many in about 70%. The counts of broken bonds differed by 28% of their mean. In r²SCAN this method passed our check against measured scattering and trapping of noble gases on Pt and W, which doesn't test damage or sputtering. For Xe of 4 to 14 eV on Pt(111), the 89 of 96 trajectories that left at the measured angles lost a mean 47% of their energy, against 53% measured at 800 K (Rettner, Barker and Bethune, Phys. Rev. Lett. 67, 2183 (1991), read off a later replot). Their mean error was 11% of the loss, and 34% of its larger changes, of which 94% had the right sign. That met the mark that we had set beforehand. Of He atoms of 8, 15 and 25 eV on W(100), in a narrower cell of 64 atoms with the c(2×2) reconstruction, 0 of 32, 4 of 32, 9 of 32 weren't reflected, which a thin slab and a short run overstate, against 1%, 6%, 20% measured (van Gorkum and Kornelsen, Radiat. Eff. 52, 25 (1980)). That met the mark that we had set beforehand.", "depths": "Depths count down from the host's top, which is the highest atom of its own elements in the slab at rest, outside any loose molecule, and are negative above that. Bonds are judged by distance.", "first_atoms_near_the_line_of_flight_in_r²SCAN": [{"atom": "W", "depth_Å": 0.0, "off_the_line_by_Å": 1.86, "bonded_to": "9 W", "its_shortest_bond_Å": 2.49, "Bader_charge_e": -0.11}, {"atom": "W", "depth_Å": 0.0, "off_the_line_by_Å": 1.91, "bonded_to": "9 W", "its_shortest_bond_Å": 2.49, "Bader_charge_e": -0.11}, {"atom": "W", "depth_Å": 1.5, "off_the_line_by_Å": 0.93, "bonded_to": "13 W", "its_shortest_bond_Å": 2.49, "Bader_charge_e": 0.07}, {"atom": "W", "depth_Å": 3.1, "off_the_line_by_Å": 1.67, "bonded_to": "14 W", "its_shortest_bond_Å": 2.72, "Bader_charge_e": 0.02}], "outcome_in_r²SCAN": "The He hasn't left by the end, when it's 1.3 Å beneath the host's top, with 0.0 eV of kinetic energy. Once relaxed it lies 6.8 Å above the host's top, 6.99 Å from the nearest W. Nothing leaves within 280 fs. Once relaxed, the slab's remaining atoms are within 0.1 Å of their places, and no bond between them is broken or new.", "the_trajectory_in_r²SCAN": {"fs": 280, "steps": 209, "the_projectile's_greatest_depth_Å": 3.28, "its_closest_approaches_Å": {"W": 1.17}, "greatest_kinetic_energy_of_one_of_the_slab's_atoms_eV": {"W": {"in_the_trajectory": 1.27, "from_a_head-on_collision_of_two_free_atoms": 1.25}}, "where_the_energy_is_at_the_end_eV": {"the_motion_of_all_that_left": 0.0, "the_motion_of_all_that_stayed": 3.99, "potential_energy": 9.53, "taken_up_by_friction": 1.63, "lost_by_the_total's_error": -0.15}, "some_steps": {"columns": ["fs", "the projectile's depth, Å", "its kinetic energy, eV", "its nearest atom, Å", "the slab's kinetic energy, eV", "the potential energy, eV"], "rows": [[0.5, -2.97, 14.94, "W 3.51", 0.0, 0.06], [2.9, -2.32, 14.78, "W 2.98", 0.0, 0.22], [5.4, -1.67, 14.4, "W 2.51", 0.0, 0.6], [7.8, -1.02, 13.62, "W 2.13", 0.0, 1.38], [10.4, -0.38, 12.08, "W 1.90", 0.0, 2.93], [13.2, 0.27, 9.63, "W 1.57", 0.02, 5.36], [16.6, 0.86, 5.52, "W 1.30", 0.18, 9.37], [20.2, 1.2, 6.9, "W 1.47", 0.42, 7.65], [23.0, 1.39, 0.89, "W 1.17", 0.72, 13.5], [51.5, 1.05, 1.76, "W 1.44", 2.85, 10.46], [115.7, 1.92, 0.88, "W 1.65", 3.91, 10.17], [178.3, 2.2, 0.58, "W 1.57", 2.75, 11.07], [253.9, 1.63, 0.14, "W 1.67", 3.38, 10.17]]}}, "the_hardest_collision": {"about": "The step with the greatest force on the projectile, before anything had left. Its potential energy counts from the slab at rest and the projectile far away, and is a single point in each method on r²SCAN's structures. ", "fs": 23.0, "depth_Å": 1.39, "nearest_atom": "W", "distance_Å": 1.17, "r²SCAN_force_eV_per_Å": 40.7, "the_projectile's_kinetic_energy_eV": 0.89, "potential_energy_eV": {"r²SCAN": 13.54, "r²SCAN+rVV10": 13.44, "PBEsol": 12.94, "RPBE": 13.91}, "the_methods'_spread": "0.97 eV, which is 6% of the impact's energy"}, "afterwards": {"about": "The slab was relaxed in r²SCAN to forces of 0.06 eV/Å, which can leave a few tenths of an eV of strain. The lasting energy is that of this slab over the untouched slab's and the free projectile's. The other methods' are single points on r²SCAN's structures. One k-point couples the damage to its periodic images, so each method's value includes -0.01 eV, by which a shifted 2×2 mesh changes r²SCAN's on the same structures.", "lasting_energy_eV (negative is downhill)": {"r²SCAN": -0.01, "r²SCAN+rVV10": -0.02, "PBEsol": -0.03, "RPBE": 0.01}, "methods_on_its_sign": "too near zero to tell", "the_projectile's_place": "0.20 4.63 6.77"}, "starting_structure": {"about": "36 atoms at and beneath the first contact, relaxed in r²SCAN. All places are in Cartesian Å, with x and y from the aim, and z from the host's top. The line of flight crosses x = y = 0 at z = 2.00.", "cell": [[0.0, 8.942, 0.0], [-8.942, -4.471, 0.0], [0.0, 0.0, 25.1]], "atoms": ["W -1.58 -0.99 0.00", "W 0.63 1.80 0.00", "W 0.63 -2.67 0.00", "W 2.89 -0.99 0.00", "W -1.58 3.48 0.00", "W -3.84 1.80 0.00", "W 2.89 3.48 0.00", "W -3.84 -2.67 0.00", "W 0.64 -0.67 -1.50", "W -1.59 1.48 -1.50", "W 2.88 1.49 -1.50", "W -1.59 -2.99 -1.50", "W 0.64 3.80 -1.50", "W -3.83 -0.67 -1.50", "W 2.88 -2.99 -1.50", "W 5.11 -0.67 -1.50", "W 0.65 1.54 -3.10", "W -1.59 -0.73 -3.10", "W 2.88 -0.72 -3.10", "W 0.65 -2.93 -3.10", "W -1.59 3.74 -3.10", "W -3.82 1.54 -3.10", "W 2.89 3.75 -3.10", "W -3.82 -2.93 -3.10", "W 0.65 -0.71 -4.66", "W -1.58 1.53 -4.66", "W 2.89 1.53 -4.66", "W -1.58 -2.94 -4.66", "W 0.65 3.76 -4.66", "W -3.82 -0.71 -4.66", "W 2.89 -2.94 -4.66", "W 5.12 -0.71 -4.66", "W 0.66 1.53 -6.27", "W -1.58 -0.71 -6.27", "W 2.89 -0.71 -6.27", "W 0.66 -2.94 -6.27"]}, "run_times": ["r²SCAN relaxation in VASP, 3 runs (64 atoms): 2,251 to 3,655 s each on 32 vCPUs (AMD EPYC).", "single points of a free atom or molecule in VASP, in several spin states (r²SCAN) (1 atoms): 33 s on 16 vCPUs (AMD EPYC).", "a leg of a r²SCAN trajectory in VASP, 2 runs (65 atoms): 2,954 to 12,064 s each on 32 vCPUs (AMD EPYC, Intel Xeon).", "r²SCAN relaxation in VASP, after an impact, 2 runs (65 atoms): 970 to 6,229 s each on 32 vCPUs (AMD EPYC, Intel Xeon).", "single points in VASP (r²SCAN, r²SCAN+rVV10, PBEsol, RPBE), 3 runs (64 to 65 atoms): 471 to 1,292 s each on 32 vCPUs (AMD EPYC, Intel Xeon).", "single points of a free atom or molecule in VASP, in several spin states (r²SCAN, r²SCAN+rVV10, PBEsol, RPBE) (1 atoms): 79 s on 16 vCPUs (AMD EPYC).", "single point in VASP (r²SCAN), 2 runs (64 to 65 atoms): 1,323 to 1,702 s each on 32 vCPUs (AMD EPYC, Intel Xeon).", "r²SCAN single point in VASP, with Bader's charges by critic2 (64 atoms): 726 s on 32 vCPUs (Intel Xeon)."]}